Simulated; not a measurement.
{"formula": "VMoB2", "space_group": "Amm2", "property": "electric field gradients and quadrupole couplings", "method": {"name": "r²SCAN", "program": "dft", "known_error": "In our tests on 74 crystals, 83 quadrupole couplings of various elements lay typically 10% from the measured ones, and within 25% four times in five, though small ones can be far off."}, "notes": ["The gradients are for atoms at rest. Vzz is the tensor's principal value of largest size. A coupling is the size of eQVzz/h, for the isotope's tabulated quadrupole moment Q (Stone, IAEA, INDC(NDS)-0833, 2021). A site's number counts its element's sites in the structure's order."], "caution": "Some of these results are doubtful; see the notes after them.", "structure": {"cell": {"a": 3.023, "b": 3.099, "c": 8.242}, "sites": [["V", "2a", 0, 0, 0], ["Mo", "2b", 0.5, 0, 0.2919], ["B", "2a", 0, 0, 0.7013], ["B", "2b", 0.5, 0, 0.5792]], "relaxed_in": "r²SCAN", "starting_structure": "a calculated one, made by putting other elements into a structure from the Materials Project or the Crystallography Open Database and relaxing it with the learned potential PET-OMat"}, "values": {"sites": {"V": {"Vzz_1e21_V_per_m2": 0.38, "asymmetry": 0.55, "isotope": "51V", "quadrupole_coupling_size_MHz": 0.475, "highest_NQR_line_MHz": 0.098}, "Mo": {"Vzz_1e21_V_per_m2": -2.61, "asymmetry": 0.84, "isotope": "95Mo", "quadrupole_coupling_size_MHz": 1.39, "highest_NQR_line_MHz": 0.376}, "B1": {"Vzz_1e21_V_per_m2": -0.16, "asymmetry": 0.78, "Vzz_axis": "along b", "isotope": "11B", "quadrupole_coupling_size_MHz": 0.156, "highest_NQR_line_MHz": 0.085}, "B2": {"Vzz_1e21_V_per_m2": 0.1, "asymmetry": 0.86, "Vzz_axis": "along a", "isotope": "11B", "quadrupole_coupling_size_MHz": 0.093, "highest_NQR_line_MHz": 0.052}}}, "ground_state": {"method": "r²SCAN", "program": "dft", "energy_above_hull_meV_per_atom": 0, "magnetic_order": "none"}, "notes_on_the_results": {"notes": ["By Löwdin's projections, B1's p orbital along the axis of Vzz holds 0.92 electrons, and the two across it 0.87 each on average; B2's p orbital along the axis of Vzz holds 0.84 electrons, and the two across it 0.92 each on average. These counts move charge from anions to cations, so they compare only between sites with like neighbours, and to about 0.03 electron. In our tests an imbalance of under 0.2 electron followed the gradient poorly.", "At V and Mo, a coarser mesh of k-points may change the gradient by up to a quarter, or by 0.04 × 10²¹ V/m² where it is small.", "Where the asymmetry is near 1, Vzz's sign and axis say little."]}, "run_times": {"this_property": ["r²SCAN single point with electric field gradients, 2 runs (4 atoms): 14 s (10,164 k-points) and 35 s (26,244 k-points) on 16 vCPUs (AMD EPYC).", "r²SCAN single point (4 atoms, 5,400 k-points): 40 s on 4 vCPUs (AMD EPYC).", "Together these used 16 vCPU-minutes."]}}